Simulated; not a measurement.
{"formula": "KNiFe2Br8", "space_group": "P1", "property": "refractive index and optical absorption", "method": {"name": "r²SCAN+U+rVV10 by independent particles, moved to HSE06's gap, without excitons, local fields, phonons or spin–orbit coupling", "program": "dft", "known_error": "We have no test on magnets, and in our tests on 54 other crystals with direct gaps over 1.2 eV, it missed the refractive index measured below the gap by 3% on average."}, "notes": ["In a magnet one shift for all transitions is crude, and those within an ion's own shell, which colour many such crystals, are missing.", "The onsets share the error of HSE06's gap. In our tests on 44 magnetic insulators of 3d metals, HSE06 missed the measured gap, mostly an edge of absorption, by 0.7 eV on average, and was usually too wide.", "Coordinates of k are in the reciprocal axes of the conventional cell.", "The remaining notes are on the crystal's structure and ground state.", "In our tests on five chlorides and bromides, the gap in r²SCAN with a U was up to 1.5 eV too narrow.", "r²SCAN+U+rVV10 can choose the wrong magnetic order, or give one to a crystal that really has none.", "With a U, an order of the d orbitals can distort a crystal far more than it really does."], "caution": "The crystal's structure or ground state is in some doubt; see the notes after the results.", "structure": {"cell": {"a": 6.441, "b": 6.445, "c": 9.217, "alpha": 84.25, "beta": 84.69, "gamma": 69.93}, "sites": [["K", "1a", 0, 0, 0], ["Ni", "1a", 0.9878, 0.0163, 0.5152], ["Fe", "1a", 0.3784, 0.4106, 0.2972], ["Fe", "1a", 0.6233, 0.6526, 0.7225], ["Br", "1a", 0.2104, 0.7493, 0.7067], ["Br", "1a", 0.2335, 0.2605, 0.5098], ["Br", "1a", 0.264, 0.804, 0.3049], ["Br", "1a", 0.2878, 0.3414, 0.0729], ["Br", "1a", 0.6608, 0.7231, 0.967], ["Br", "1a", 0.7302, 0.2398, 0.7092], ["Br", "1a", 0.7569, 0.7864, 0.488], ["Br", "1a", 0.7727, 0.2898, 0.3]], "relaxed_in": "r²SCAN+U+rVV10 (U = 2.4 eV on Ni and 2.5 eV on Fe)", "starting_structure": "a calculated one from the Alexandria database"}, "values": {"refractive_index_at_long_wavelengths": 2.0, "electronic_permittivity": 3.99, "refractive_index_at_589_nm": 2.13, "refractive_index_at_589_nm_by_polarisation": {"at 38° from c": 2.11, "at 54° from a": 2.13, "at 52° from c": 2.16}, "birefringence_at_long_wavelengths": 0.041, "birefringence_at_589_nm": 0.054, "abbe_number": null, "onset_of_direct_absorption_at_1_per_μm_eV": 1.66, "onset_above_band_gap_eV": 0.2, "onset_of_direct_absorption_at_10_per_μm_eV": 2.68, "direct_absorption_at_589_nm_per_μm": 0, "efficiency_of_an_ideal_solar_cell_0.5_μm_thick_by_direct_absorption_percent": 18.4}, "ground_state": {"method": "r²SCAN+U+rVV10", "program": "dft", "energy_above_hull_meV_per_atom": 85, "magnetic_order": "ferrimagnetic", "kind_of_order_is_decided_in_this_method": false}, "notes_on_the_results": {"notes": ["Every transition is moved up by 0.56 eV, which makes the least direct gap 1.48 eV, as in HSE06. That is also its band gap, to within 0.02 eV.", "The transition across r²SCAN+U+rVV10's least direct gap, at the zone-boundary point k = (0, 0.5, 0.5), is forbidden or nearly so: its Kane energy 2|p|²/m is under 0.01 eV. No transition at that point up to 3.0 eV higher has a mean Kane energy of 1 eV.", "Some polarisation reaches 1 per μm at 1.48 eV, and at 1.73 eV all of them do, a spread of 0.25 eV. The first polarisation lies at 33° from b and the last at 28° from a, 47° apart. In between, the strongest absorption falls back to 0.61 per μm, at 1.62 eV.", "Up to 8 eV, the mean ε₂, smoothed by 0.1 eV, has peaks of 0.36 at 1.8 eV, 2.3 at 3.3 eV, 1.9 at 4.8 eV and 1.6 at 5.9 eV.", "The mean index rises by 0.2796 from 656 to 486 nm, for an Abbe number of 4.1, which doesn't count, since the crystal absorbs at or near those wavelengths.", "Sunlight (AM1.5G) offers 30.4 mA/cm² above the band gap of 1.46 eV, of which a film 500 nm thick on a mirror, with no reflection at its front, absorbs 17.4. With only the radiative loss of a perfect absorber with that gap, a film's efficiency would be 18.4%.", "The remaining notes are on the crystal's structure and ground state.", "The crystal's relaxation began in space group C2/m with 12 atoms in the primitive cell, and didn't keep that symmetry.", "The magnetic order is undecided, since the lowest states are too close to rank with confidence."]}, "run_times": {"this_property": ["HSE06 single point with band energies (12 atoms, 24 k-points, bands at 10 k-points, spin-polarised): 73 s on 16 vCPUs (Intel Xeon).", "r²SCAN+U+rVV10 single point with independent-particle optics (12 atoms, 120 k-points, 30-point k-mesh for the optics, 139 bands, k·p interpolation between the k-points, spin-polarised): 2.5 min on 16 vCPUs (Intel Xeon).", "r²SCAN+U+rVV10 single point with independent-particle optics (12 atoms, 120 k-points, 1 k-point for the optics, 35 empty bands, spin-polarised): 5.4 min on 16 vCPUs (Intel Xeon).", "Together these used 2.4 vCPU-hours."]}}